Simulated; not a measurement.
{"formula": "CsMnO4", "space_group": "Pnma", "property": "Raman spectrum", "method": {"name": "harmonic modes at Γ, from force constants, Born charges and Raman tensors by perturbation theory in r²SCAN, with Placzek's formula for a powder's areas at 532 nm and 300 K, off resonance", "program": "The DFT code, with our own scripts for the modes, their symmetries and their areas", "known_error": "In our tests on 40 insulators, half of 110 measured Raman lines were met within 1.4%, and nine in ten within 7%; the line of largest area was the one that is measured strongest in 8 of 10 crystals (whose spectra we took from memory), and no efficiency was set against a measured one."}, "notes": ["Strongest means of largest area. Widths aren't calculated, and a narrow line may stand taller.", "Only a few kinds of bond are examined in naming a mode's motion, so it may also stretch others.", "The remaining notes are on the crystal's structure and ground state.", "The gap in r²SCAN is typically 20 to 30% too narrow, by our tests."], "caution": "Some of these results are doubtful; see the notes after them.", "values": {"lines_allowed_by_symmetry": 36, "strongest_line_cm-1": 936, "strongest_line_percent_of_area": 34, "strongest_line_efficiency_1e-9_per_cm_per_sr": 230, "total_efficiency_1e-9_per_cm_per_sr": 670, "lines": [{"frequency_cm-1": 22, "symmetry": "Ag", "area_percent_of_strongest": null, "kinetic_energy_and_motion": "O 50%, Cs 28%, Mn 22%"}, {"frequency_cm-1": 39, "symmetry": "B1g", "area_percent_of_strongest": null, "kinetic_energy_and_motion": "Cs 67%, O 17%, Mn 16%"}, {"frequency_cm-1": 42, "symmetry": "B2g", "area_percent_of_strongest": null, "kinetic_energy_and_motion": "Cs 50%, O 27%, Mn 23%"}, {"frequency_cm-1": 42, "symmetry": "Ag", "area_percent_of_strongest": null, "kinetic_energy_and_motion": "Cs 71%, O 18%"}, {"frequency_cm-1": 44, "symmetry": "B3g", "area_percent_of_strongest": null, "kinetic_energy_and_motion": "Cs 89%"}, {"frequency_cm-1": 65, "symmetry": "B2g", "area_percent_of_strongest": 7, "kinetic_energy_and_motion": "O 59%, Mn 23%, Cs 19%"}, {"frequency_cm-1": 65, "symmetry": "Ag", "area_percent_of_strongest": 3, "kinetic_energy_and_motion": "Cs 71%, O 22%"}, {"frequency_cm-1": 67, "symmetry": "B3g", "area_percent_of_strongest": 5, "kinetic_energy_and_motion": "O 53%, Mn 43%; shifts MnO₄ groups"}, {"frequency_cm-1": 72, "symmetry": "B1g", "area_percent_of_strongest": 3, "kinetic_energy_and_motion": "O 43%, Cs 30%, Mn 27%; shifts MnO₄ groups"}, {"frequency_cm-1": 80, "symmetry": "Ag", "area_percent_of_strongest": 4, "kinetic_energy_and_motion": "O 54%, Mn 37%; shifts MnO₄ groups"}, {"frequency_cm-1": 84, "symmetry": "B2g", "area_percent_of_strongest": "<1", "kinetic_energy_and_motion": "Cs 95%"}, {"frequency_cm-1": 85, "symmetry": "B2g", "area_percent_of_strongest": "<1", "kinetic_energy_and_motion": "O 37%, Cs 32%, Mn 32%; shifts MnO₄ groups"}, {"frequency_cm-1": 103, "symmetry": "B3g", "area_percent_of_strongest": 4, "kinetic_energy_and_motion": "O 99%; turns MnO₄ groups"}, {"frequency_cm-1": 109, "symmetry": "B3g", "area_percent_of_strongest": "<1", "kinetic_energy_and_motion": "O 93%; turns MnO₄ groups"}, {"frequency_cm-1": 109, "symmetry": "B1g", "area_percent_of_strongest": 1, "kinetic_energy_and_motion": "O 94%; turns MnO₄ groups"}, {"frequency_cm-1": 112, "symmetry": "B1g", "area_percent_of_strongest": 1, "kinetic_energy_and_motion": "O 100%; turns MnO₄ groups"}, {"frequency_cm-1": 116, "symmetry": "B2g", "area_percent_of_strongest": "<1", "kinetic_energy_and_motion": "O 79%, Mn 17%; turns MnO₄ groups"}, {"frequency_cm-1": 117, "symmetry": "Ag", "area_percent_of_strongest": 2, "kinetic_energy_and_motion": "O 63%, Cs 20%, Mn 17%"}, {"frequency_cm-1": 374, "symmetry": "B2g", "area_percent_of_strongest": 16, "kinetic_energy_and_motion": "O 99%; bends MnO₄ groups"}, {"frequency_cm-1": 375, "symmetry": "Ag", "area_percent_of_strongest": 25, "kinetic_energy_and_motion": "O 100%; bends MnO₄ groups"}, {"frequency_cm-1": 379, "symmetry": "B1g", "area_percent_of_strongest": 38, "kinetic_energy_and_motion": "O 100%; bends MnO₄ groups"}, {"frequency_cm-1": 380, "symmetry": "B3g", "area_percent_of_strongest": 8, "kinetic_energy_and_motion": "O 100%; bends MnO₄ groups"}, {"frequency_cm-1": 424, "symmetry": "B2g", "area_percent_of_strongest": "<1", "kinetic_energy_and_motion": "O 79%, Mn 21%; bends MnO₄ groups"}, {"frequency_cm-1": 426, "symmetry": "B1g", "area_percent_of_strongest": 1, "kinetic_energy_and_motion": "O 78%, Mn 22%; bends MnO₄ groups"}, {"frequency_cm-1": 427, "symmetry": "Ag", "area_percent_of_strongest": 13, "kinetic_energy_and_motion": "O 79%, Mn 21%; bends MnO₄ groups"}, {"frequency_cm-1": 427, "symmetry": "B3g", "area_percent_of_strongest": 7, "kinetic_energy_and_motion": "O 78%, Mn 22%; bends MnO₄ groups"}, {"frequency_cm-1": 434, "symmetry": "Ag", "area_percent_of_strongest": 6, "kinetic_energy_and_motion": "O 79%, Mn 21%; bends MnO₄ groups"}, {"frequency_cm-1": 435, "symmetry": "B2g", "area_percent_of_strongest": 5, "kinetic_energy_and_motion": "O 80%, Mn 20%; bends MnO₄ groups"}, {"frequency_cm-1": 936, "symmetry": "Ag", "area_percent_of_strongest": 100, "kinetic_energy_and_motion": "O 100%; stretches Mn–O symmetrically"}, {"frequency_cm-1": 937, "symmetry": "B2g", "area_percent_of_strongest": "<1", "kinetic_energy_and_motion": "O 100%; stretches Mn–O symmetrically"}, {"frequency_cm-1": 973, "symmetry": "Ag", "area_percent_of_strongest": 13, "kinetic_energy_and_motion": "O 68%, Mn 32%; stretches Mn–O antisymmetrically"}, {"frequency_cm-1": 974, "symmetry": "B1g", "area_percent_of_strongest": 1, "kinetic_energy_and_motion": "O 68%, Mn 32%; stretches Mn–O antisymmetrically"}, {"frequency_cm-1": 976, "symmetry": "B3g", "area_percent_of_strongest": 12, "kinetic_energy_and_motion": "O 68%, Mn 32%; stretches Mn–O antisymmetrically"}, {"frequency_cm-1": 988, "symmetry": "B2g", "area_percent_of_strongest": 4, "kinetic_energy_and_motion": "O 67%, Mn 33%; stretches Mn–O antisymmetrically"}, {"frequency_cm-1": 992, "symmetry": "Ag", "area_percent_of_strongest": 10, "kinetic_energy_and_motion": "O 68%, Mn 32%; stretches Mn–O antisymmetrically"}, {"frequency_cm-1": 1001, "symmetry": "B2g", "area_percent_of_strongest": 2, "kinetic_energy_and_motion": "O 68%, Mn 32%; stretches Mn–O antisymmetrically"}], "optical_modes_by_where_symmetry_allows_them": {"Raman": "11Ag + 7B1g + 11B2g + 7B3g", "infrared": "10B1u + 6B2u + 10B3u", "neither Raman nor infrared": "7Au"}, "mean_electronic_permittivity": 2.74}, "structure": {"cell": {"a": 10.042, "b": 5.742, "c": 7.973}, "sites": [["Cs", "4c", 0.1954, 0.25, 0.1483], ["Mn", "4c", 0.04, 0.25, 0.7103], ["O", "4c", 0.126, 0.25, 0.5424], ["O", "4c", 0.3846, 0.25, 0.8312], ["O", "8d", 0.0751, 0.0238, 0.8184]], "relaxed_in": "r²SCAN", "starting_structure": "a measured one from the Crystallography Open Database"}, "ground_state": {"method": "r²SCAN", "program": "dft", "energy_above_hull_meV_per_atom": 0, "magnetic_order": "none"}, "notes_on_the_results": {"notes": ["Its lines under 50 cm⁻¹ aren't counted among the strongest, in the shares or in the efficiencies. They lie close to the laser's own line, and their areas go nearly as the inverse square of an unsure frequency. As calculated, and in percent of the strongest line above 50 cm⁻¹, those areas are 22 at 22, under 1 at 39, 1 at 42, 12 at 42 and 16 at 44 cm⁻¹.", "In the vibration at 936 cm⁻¹, with the largest move of an atom taken as 0.1 Å, the first-order changes of length include +0.09 to +0.10 Å for Mn–O (1.59 to 1.60 Å long) and −0.09 to −0.01 Å for Cs–O (3.10 to 3.49 Å long, and changing most at 3.22).", "For the three strongest lines above 50 cm⁻¹, the sites with at least 15% of the kinetic energy are: O3 (51%), O2 (26%) and O1 (22%) in the Ag line at 936 cm⁻¹; O3 (56%), O2 (23%) and O1 (21%) in the B1g line at 379 cm⁻¹; O3 (39%), O2 (32%) and O1 (29%) in the Ag line at 375 cm⁻¹. An element's sites are numbered in the structure's order.", "With a least direct gap of only 2.46 eV in r²SCAN, the Raman strengths are rough, and in our test a gap of 1.2 eV gave ZnO the wrong strongest line. They grow fast as a gap narrows, so any error in the gap shows in them, and a laser of 2.33 eV that is near the real gap, or above it, gives other strengths, by resonance.", "A separate calculation of its harmonic spectrum, by frozen waves, found no imaginary mode at its own wavevectors."]}, "run_times": {"this_property": ["r²SCAN DFPT Γ-point phonons, permittivity and Born charges with their ground state (24 atoms, 36 k-points, further k-points of its own for the field's response): 66 s on 16 vCPUs (AMD EPYC).", "r²SCAN DFPT Raman tensors and χ⁽²⁾ with their ground state (24 atoms, 36 k-points, further k-points of its own for the field's response): 42 s on 16 vCPUs (AMD EPYC).", "Together these used 29 vCPU-minutes."]}}